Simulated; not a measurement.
{"formula": "NiPd2F8", "space_group": "C2/m", "property": "refractive index and optical absorption", "method": {"name": "r²SCAN+U by independent particles, moved to HSE06's gap, without excitons, local fields, phonons or spin–orbit coupling", "program": "dft", "known_error": "We have no test on magnets, and in our tests on 54 other crystals with direct gaps over 1.2 eV, it missed the refractive index measured below the gap by 3% on average."}, "notes": ["The onsets share the error of HSE06's gap. In our tests on 44 magnetic insulators of 3d metals, HSE06 missed the measured gap, mostly an edge of absorption, by 0.7 eV on average, and was usually too wide.", "The remaining notes are on the crystal's structure and ground state.", "r²SCAN+U can choose the wrong magnetic order, or give one to a crystal that really has none."], "caution": "Some of these results are doubtful; see the notes after them.", "values": {"refractive_index_at_long_wavelengths": 2.11, "electronic_permittivity": 4.43, "refractive_index_at_589_nm": 2.4, "refractive_index_at_589_nm_by_polarisation": {"nearly perpendicular to the bc plane": 2.05, "at 4° from b": 2.08, "along c": 2.95}, "birefringence_at_long_wavelengths": 0.427, "birefringence_at_589_nm": 0.9, "abbe_number": null, "onset_of_direct_absorption_at_1_per_μm_eV": 2.64, "onset_above_band_gap_eV": 0.04, "onset_of_direct_absorption_at_10_per_μm_eV": 2.68, "direct_absorption_at_589_nm_per_μm": 0, "efficiency_of_an_ideal_solar_cell_0.5_μm_thick_by_direct_absorption_percent": 9.8}, "structure": {"cell": {"a": 9.021, "b": 6.589, "c": 4.544, "beta": 93.46}, "sites": [["Ni", "2a", 0, 0, 0], ["Pd", "4i", 0.375, 0, 0.7515], ["F", "4i", 0.1608, 0, 0.7329], ["F", "4i", 0.4037, 0, 0.2492], ["F", "8j", 0.1205, 0.2059, 0.2384]], "relaxed_in": "r²SCAN+U (U = 2.4 eV on Ni)", "starting_structure": "a calculated one from the Alexandria database"}, "ground_state": {"method": "r²SCAN+U", "program": "dft", "energy_above_hull_meV_per_atom": 76, "magnetic_order": "antiferromagnetic"}, "notes_on_the_results": {"notes": ["Every transition is moved up by 1.41 eV, which makes the least direct gap 2.64 eV, as in HSE06. The band gap in HSE06 is 2.60 eV, and without phonons nothing is absorbed between the two.", "The transition across r²SCAN+U's least direct gap is weak: its Kane energy 2|p|²/m is 0.32 eV, as a mean over polarisations. No transition at that point up to 3.0 eV higher has a mean Kane energy of 1 eV. But absorption is strong just above that gap, so the transition across the least direct gap doesn't describe the edge.", "Some polarisation reaches 1 per μm at 2.64 eV, and at 2.89 eV all of them do, a spread of 0.26 eV. The first polarisation lies nearly perpendicular to the ab plane and the last at 10° from b, 90° apart.", "Up to 10 eV, the mean ε₂, smoothed, has peaks of 9.4 at 3.0 eV, 2.8 at 4.2 eV, 2.3 at 5.5 eV and 3.6 at 7.2 eV.", "The mean index rises by 0.5301 from 656 to 486 nm, for an Abbe number of 2.6, which doesn't count, since the crystal absorbs at or near those wavelengths.", "Sunlight (AM1.5G) offers 5.0 mA/cm² above the band gap of 2.60 eV, of which a film 500 nm thick on a mirror, with no reflection at its front, absorbs 4.6. With only the radiative loss of a perfect absorber with that gap, a film's efficiency would be 9.8%. That is as uncertain as the absorption near the edge.", "The shift exceeds the gap that it corrects, so the strength of the absorption near the edge is uncertain. Where that absorption is strong, the index is uncertain too, even at long wavelengths. In a magnet one shift for all transitions is crude, and those within an ion's own shell, which colour many such crystals, are missing. Its magnetic order, with its orbitals, has less symmetry than the given structure, and so adds to any difference between polarisations. Domains, or warmth, would average that part out.", "The remaining notes are on the crystal's structure and ground state.", "The crystal has moments on Pd, which has no U, and in our tests on such compounds the gap in r²SCAN+U was typically a third of HSE06's."]}, "run_times": {"this_property": ["HSE06 single point with band energies (22 atoms, 36 k-points, bands at 9 k-points, spin-polarised): 1.9 min on 16 vCPUs (AMD EPYC).", "r²SCAN+U single point with independent-particle optics, 2 runs (22 atoms, 168 k-points, spin-polarised): 2.1 min (1 k-point for the optics, 58 empty bands) and 30 min (91 empty bands) on 16 vCPUs (AMD EPYC).", "Together these used 9.1 vCPU-hours."]}}